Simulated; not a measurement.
{"formula": "LiCrO2", "space_group": "R-3m", "property": "refractive index and optical absorption", "method": {"name": "r²SCAN+U by independent particles, moved to HSE06's gap, without excitons, local fields, phonons or spin–orbit coupling", "program": "dft", "known_error": "We have no test on magnets, and in our tests on 54 other crystals with direct gaps over 1.2 eV, it missed the refractive index measured below the gap by 3% on average."}, "notes": ["In a magnet one shift for all transitions is crude, and those within an ion's own shell, which colour many such crystals, are missing. Its magnetic order, with its orbitals, has less symmetry than the given structure, and so adds to any difference between polarisations. Domains, or warmth, would average that part out.", "The onsets share the error of HSE06's gap. In our tests on 44 magnetic insulators of 3d metals, HSE06 missed the measured gap, mostly an edge of absorption, by 0.7 eV on average, and was usually too wide.", "The remaining notes are on the crystal's structure and ground state.", "In our tests on oxides, the gap in r²SCAN with a U missed measured ones by 0.5 eV on average, and was about as often too wide as too narrow.", "r²SCAN+U can choose the wrong magnetic order, or give one to a crystal that really has none."], "caution": "Some of these results are doubtful; see the notes after them.", "structure": {"cell": {"a": 2.9, "c": 14.382}, "sites": [["Li", "3a", 0, 0, 0], ["Cr", "3b", 0, 0, 0.5], ["O", "6c", 0, 0, 0.2424]], "relaxed_in": "r²SCAN+U (U = 1 eV on Cr)", "starting_structure": "a measured one from the Crystallography Open Database"}, "values": {"refractive_index_at_long_wavelengths": 2.02, "electronic_permittivity": 4.07, "refractive_index_at_589_nm": 2.06, "refractive_index_at_589_nm_by_polarisation": {"across c": 2.11, "along c": 1.95}, "birefringence_at_long_wavelengths": 0.147, "birefringence_at_589_nm": 0.162, "abbe_number": 36, "onset_of_direct_absorption_at_1_per_μm_eV": 5.14, "onset_above_band_gap_eV": 0.17, "onset_of_direct_absorption_at_10_per_μm_eV": 5.38, "direct_absorption_at_589_nm_per_μm": 0, "efficiency_of_an_ideal_solar_cell_0.5_μm_thick_by_direct_absorption_percent": 0.0}, "ground_state": {"method": "r²SCAN+U", "program": "dft", "energy_above_hull_meV_per_atom": 0, "magnetic_order": "antiferromagnetic"}, "notes_on_the_results": {"notes": ["Every transition is moved up by 1.53 eV, which makes the least direct gap 5.00 eV, as in HSE06. The band gap in HSE06 is 4.97 eV, and without phonons nothing is absorbed between the two.", "The transition across r²SCAN+U's least direct gap is weak: its Kane energy 2|p|²/m is 0.03 eV, as a mean over polarisations (0.05 across c and 0.00 along c). The first transition at that point whose mean Kane energy is 1 eV or more lies 2.19 eV higher.", "Some polarisation reaches 1 per μm at 5.03 eV, and at 5.29 eV all of them do, a spread of 0.26 eV. By axis, it is first reached at 5.09 eV across c and 5.28 eV along c.", "Up to 12 eV, the mean ε₂, smoothed, has peaks of 2.7 at 5.9 eV and 7.0 at 7.8 eV.", "The order of its spins splits polarisations that the given structure makes alike, so the spread of the onsets is unsure, and the birefringence may owe something to that order.", "The remaining notes are on the crystal's structure and ground state.", "A non-collinear magnetic order, of which none was calculated, is likely to be lower.", "In its magnetic order, a distortion strains the crystal by up to 0.3% and shifts atoms by up to 0.02 Å, which is averaged out in the structure that is given."]}, "run_times": {"this_property": ["HSE06 single point with band energies (16 atoms, 40 k-points, bands at 9 k-points, spin-polarised): 17 s on 16 vCPUs (AMD EPYC).", "r²SCAN+U single point with independent-particle optics, 2 runs (16 atoms, 400 k-points, spin-polarised): 38 s (1 k-point for the optics, 43 empty bands) and 12 min (57 empty bands) on 16 vCPUs (AMD EPYC).", "Together these used 3.4 vCPU-hours."]}}